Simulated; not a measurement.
{"formula": "K3Pb2CeSe6", "space_group": "C2/m", "property": "orbital make-up of the electronic states", "method": {"name": "r²SCAN+rVV10, with Löwdin's projections of the states", "program": "our DFT code", "known_error": "In our tests on 61 crystals, our DFT code and VASP agreed within 0.05 eV on a centre and 1 point on a share nine times in ten, but another choice of orbitals often changes a share by 10 to 60% of itself, and typically moves a centre by 0.1 eV, or by 0.3 for an early metal's d and 0.7 for a metal's p."}, "notes": ["Our DFT code projects the states on free atoms' orbitals, made orthogonal by Löwdin's method, and our own script averages over energy, so counts and shares are approximate.", "A shell's centre is the mean energy of the middle 80% of its filled states, over all its element's atoms, and its marks are the means around their 10% and 90% points. Its count includes its share of the bonds, so a formally empty shell has one too.", "Energies are from the Fermi level, and states are counted down to −12 eV, or −17 for K 3p, Pb 6s, Pb 6p, Ce 5d and Se 4p. A shell may have gaps between its marks, so its centre is a mean and needn't be a level. Weight in a distant band can pull a mark far out, and the centre too.", "Densities of states are of both spins, and are converged to about 5%, except beside narrow peaks and in dips. Those at the Fermi level are averaged over about 0.1 eV, so beside a steep edge they take in its tail.", "The empty d shell of K isn't projected on, though those of Ca, Sr and Ba are. So the other atoms' figures take in part of that weight, and can read up to about a fifth higher than they would beside one of those three.", "The rest of the states lies in shells that aren't named, such as most elements' outer s, or in no orbital, as between the atoms. Most metals' empty p shells aren't projected on, so their neighbours' counts and shares take in part of that weight.", "The d shell of Ce is wide enough to take in part of the neighbours' states, so its weight in the filled states and at the Fermi level can be too high.", "These states are calculated without spin–orbit coupling, which would split Ce 4f, Pb 6p and Se 4p.", "The remaining notes are on the crystal's structure and ground state.", "r²SCAN leaves the 4f electron of trivalent Ce at the Fermi level, which can make an insulator a metal. A partly filled 4f shell has several states in r²SCAN, and a calculation can end in one that is up to 0.1 eV per atom above the lowest."], "values": {"filled_shells": {"K 3p": {"electrons_per_atom": 6.0, "centre_eV": -13.35, "lower_mark_eV": -13.5, "upper_mark_eV": -13.1}, "Pb 6s": {"electrons_per_atom": 1.9, "centre_eV": -6.86, "lower_mark_eV": -9.2, "upper_mark_eV": -1.2}, "Pb 6p": {"electrons_per_atom": 1.6, "centre_eV": null, "lower_mark_eV": null, "upper_mark_eV": -1.7}, "Ce 5d": {"electrons_per_atom": 2.1, "centre_eV": null, "lower_mark_eV": null, "upper_mark_eV": -0.6}, "Ce 4f": {"electrons_per_atom": 1.0, "centre_eV": -0.83, "lower_mark_eV": -1.6, "upper_mark_eV": -0.2}, "Se 4p": {"electrons_per_atom": 4.7, "centre_eV": -1.56, "lower_mark_eV": -3.1, "upper_mark_eV": -0.6}}, "states_at_the_fermi_level_per_eV_per_atom": 0.57, "mean_states_per_eV_per_atom_in_ranges_from_the_fermi_level": {"−1.5 to 0 eV": 0.96, "−0.3 to 0 eV": 0.46, "0 to 0.3 eV": 0.27, "0 to 1.5 eV": 0.83}, "shares_at_the_fermi_level_percent": {"Se 4p": 65, "Pb 6s": 16, "Ce 4f": 13, "Ce 5d": 3, "Pb 6p": 1, "the rest": 2}, "states_at_the_fermi_level_per_eV_per_atom_of_its_element": {"Pb 6s": 0.56, "Pb 6p": 0.021, "Ce 5d": 0.19, "Ce 4f": 0.89, "Se 4p": 0.73}}, "structure": {"cell": {"a": 7.464, "b": 12.894, "c": 7.964, "beta": 108.1}, "sites": [["K", "2a", 0, 0, 0], ["K", "4g", 0, 0.327, 0], ["Pb", "4h", 0, 0.1656, 0.5], ["Ce", "2d", 0, 0.5, 0.5], ["Se", "4i", 0.2548, 0, 0.7156], ["Se", "8j", 0.2299, 0.3408, 0.7132]], "relaxed_in": "r²SCAN+rVV10", "starting_structure": "a calculated one from the Alexandria database"}, "ground_state": {"method": "r²SCAN+rVV10", "program": "our DFT code", "energy_above_hull_meV_per_atom": 29, "magnetic_order": "none"}, "notes_on_the_results": {"notes": ["Part of Pb 6p lies far down, among the s bands, which pull its lower mark down to −11.8 eV, and can pull its centre too, which comes out at −3.45 eV, so neither is given as a value.", "Part of Ce 5d lies far down, among the s bands, which pull its lower mark down to −11.6 eV, and can pull its centre too, which comes out at −2.98 eV, so neither is given as a value.", "Within 1.5 eV of the Fermi level the density of states, per eV and atom and averaged over about 0.1 eV, is highest (3.15) at +1.10 eV. It stays above half of that from +0.93 to +1.23 eV. Unaveraged, it is under 0.002, as in a gap or a very light band, from about +0.18 to +0.78 eV.", "The remaining notes are on the crystal's structure and ground state.", "The ground state's Fermi level lies about 0.2 eV below a gap of about 0.7 eV, with 1 hole between them for every 12 atoms."]}, "run_times": {"this_property": ["Our DFT code, r²SCAN+rVV10 single point with density of states (12 atoms, 180 k-points, 1,089-point k-mesh for the density of states): 63 s on 16 vCPUs (AMD EPYC)."]}}